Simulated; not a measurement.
{"formula": "RbFePaO5", "space_group": "C2/c", "property": "Bader charges", "method": {"name": "r²SCAN+U (U = 2.5 eV on Fe), with Bader's analysis of the density", "program": "our DFT code", "known_error": "In our tests on over 100 crystals, our DFT code's and VASP's mean charges of an element differed by 0.01 e in the median, and by about 0.3 e at most, in perchlorates, where our DFT code's match a calculation with all the electrons."}, "notes": ["Sites are numbered by element in the order of the structure's list, and are given only where an element's atoms differ by 0.05 e or more.", "A Bader charge is not an oxidation state: in a salt it's usually smaller, and in an alloy it also counts how the atoms share the space.", "Our own script averages the atoms' charges, and gives any maximum of the density on a bond between two like atoms of a non-metal or metalloid to those atoms.", "The values leave out spin–orbit coupling.", "The remaining notes are on the crystal's structure and ground state.", "Few compounds of Pa have been made, so a missing competing phase is likelier than usual.", "The ground state's band edges weren't searched for again with spin–orbit coupling, so its gap with that may be too wide. The ground state's two gaps alone don't show whether spin–orbit coupling has inverted the bands.", "In our tests on oxides, the gap in r²SCAN with a U missed measured ones by 0.5 eV on average, and was about as often too wide as too narrow.", "With spin–orbit coupling a gap in r²SCAN+U is usually too narrow, unless the bands are inverted, so it needn't be nearer the real one than the gap without.", "r²SCAN+U can choose the wrong magnetic order, or give one to a crystal that really has none."], "values": {"mean_charges_e": {"Rb": 0.87, "Fe": 1.88, "Pa": 3.0, "O": -1.15}, "charges_of_unlike_sites_e": {"O1": -1.2, "O2": -1.14, "O3": -1.13}, "mean_basin_volumes_Å3": {"Rb": 25.7, "Fe": 9.8, "Pa": 15.9, "O": 17.0}}, "structure": {"cell": {"a": 7.957, "b": 10.155, "c": 7.962, "beta": 121.21}, "sites": [["Rb", "4e", 0, 0.3362, 0.25], ["Fe", "4e", 0, 0.6924, 0.25], ["Pa", "4a", 0, 0, 0], ["O", "4e", 0, 0.0713, 0.25], ["O", "8f", 0.0894, 0.1958, 0.6364], ["O", "8f", 0.1998, 0.4231, 0.8674]], "relaxed_in": "r²SCAN+U (U = 2.5 eV on Fe)", "starting_structure": "a calculated one from the Alexandria database"}, "ground_state": {"method": "r²SCAN+U", "program": "our DFT code", "energy_above_hull_meV_per_atom": 162, "magnetic_order": "antiferromagnetic"}, "run_times": {"this_property": ["Our DFT code, r²SCAN+U single point with Bader charges (32 atoms, 72 k-points, spin-polarised): 1.9 min on 16 vCPUs (Intel Xeon)."]}}